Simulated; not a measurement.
{"formula": "ZrPdCu2", "space_group": "Pmmn", "property": "orbital make-up of the electronic states", "method": {"name": "r²SCAN, with Löwdin's projections of the states", "program": "our DFT code", "known_error": "In our tests on 61 crystals, our DFT code and VASP agreed within 0.05 eV on a centre and 1 point on a share nine times in ten, but another choice of orbitals often changes a share by 10 to 60% of itself, and typically moves a centre by 0.1 eV, or by 0.3 for an early metal's d and 0.7 for a metal's p."}, "notes": ["Our DFT code projects the states on free atoms' orbitals, made orthogonal by Löwdin's method, and our own script averages over energy, so counts and shares are approximate.", "A shell's centre is the mean energy of the middle 80% of its filled states, over all its element's atoms, and its marks are the means around their 10% and 90% points. Its count includes its share of the bonds, so a formally empty shell has one too.", "Energies are from the Fermi level, and states are counted down to −12 eV, or −17 for Zr 4d. A shell may have gaps between its marks, so its centre is a mean and needn't be a level. Weight in a distant band can pull a mark far out, and the centre too.", "Densities of states are of both spins, and are converged to about 5%, except beside narrow peaks and in dips. Those at the Fermi level are averaged over about 0.1 eV, so beside a steep edge they take in its tail.", "The rest of the states lies in shells that aren't named, such as most elements' outer s, or in no orbital, as between the atoms. Most metals' empty p shells aren't projected on, so their neighbours' counts and shares take in part of that weight."], "values": {"filled_shells": {"Zr 4d": {"electrons_per_atom": 3.2, "centre_eV": -2.81, "lower_mark_eV": -5.3, "upper_mark_eV": -0.4}, "Pd 4d": {"electrons_per_atom": 9.2, "centre_eV": -3.82, "lower_mark_eV": -5.2, "upper_mark_eV": -2.1}, "Cu 3d": {"electrons_per_atom": 9.7, "centre_eV": -3.19, "lower_mark_eV": -4.5, "upper_mark_eV": -2.2}}, "states_at_the_fermi_level_per_eV_per_atom": 0.46, "mean_states_per_eV_per_atom_in_ranges_from_the_fermi_level": {"−1.5 to 0 eV": 0.45, "−0.3 to 0 eV": 0.5, "0 to 0.3 eV": 0.39, "0 to 1.5 eV": 0.41}, "shares_at_the_fermi_level_percent": {"Zr 4d": 47, "Cu 3d": 11, "Pd 4d": 9, "the rest": 33}, "states_at_the_fermi_level_per_eV_per_atom_of_its_element": {"Zr 4d": 0.86, "Pd 4d": 0.16, "Cu 3d": 0.1}}, "structure": {"origin_choice": 2, "cell": {"a": 4.591, "b": 5.438, "c": 4.77}, "sites": [["Zr", "2a", 0.25, 0.25, 0.1499], ["Pd", "2b", 0.25, 0.75, 0.1746], ["Cu", "4e", 0.25, 0.5067, 0.6509]], "relaxed_in": "r²SCAN", "starting_structure": "a calculated one from the Alexandria database"}, "ground_state": {"method": "r²SCAN", "program": "our DFT code", "energy_above_hull_meV_per_atom": 51, "magnetic_order": "none"}, "notes_on_the_results": {"notes": ["Within 1.5 eV of the Fermi level the density of states, per eV and atom and averaged over about 0.1 eV, is highest (0.85) at the upper end of that range. Within 1.5 eV of the Fermi level it is lowest (0.23) at +1.05 eV."]}, "run_times": {"this_property": ["Our DFT code, r²SCAN single point with density of states (8 atoms, 448 k-points, 2,352-point k-mesh for the density of states): 30 s on 16 vCPUs (AMD EPYC)."]}}